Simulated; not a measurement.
{"formula": "Sr2Ir3AuGe4", "space_group": "P-4m2", "property": "Mössbauer parameters", "of": {"nucleus": "193Ir"}, "method": {"name": "r²SCAN", "program": "dft", "known_error": "These runs use's own PAW data, which differ from the ground state's."}, "notes": ["Spin–orbit coupling is left out, which can move the gradients at and beside Ir and Au. In our tests it moved some heavy elements' by next to nothing, and Bi's in Bi₂Se₃ by over half."], "values": {"sites": {"Ir1": {"isomer_shift_mm_per_s": -0.32, "quadrupole_splitting_mm_per_s": -0.41, "Vzz_1e21_V_per_m2": -2.67, "asymmetry": 0, "Vzz_axis": "along c"}, "Ir2": {"isomer_shift_mm_per_s": 0.74, "quadrupole_splitting_mm_per_s": -1.04, "Vzz_1e21_V_per_m2": -6.59, "asymmetry": 0.4, "Vzz_axis": "along c (towards a neighbouring Ge)"}}, "mean_isomer_shift_mm_per_s": 0.39}, "structure": {"cell": {"a": 4.37, "c": 10.166}, "sites": [["Sr", "2g", 0, 0.5, 0.2553], ["Ir", "1a", 0, 0, 0], ["Ir", "2g", 0, 0.5, 0.6214], ["Au", "1b", 0.5, 0.5, 0], ["Ge", "1c", 0.5, 0.5, 0.5], ["Ge", "1d", 0, 0, 0.5], ["Ge", "2g", 0, 0.5, 0.8647]], "relaxed_in": "r²SCAN", "starting_structure": "a calculated one from the Alexandria database"}, "ground_state": {"method": "r²SCAN", "program": "dft", "energy_above_hull_meV_per_atom": 110, "magnetic_order": "none"}, "notes_on_the_results": {"notes": ["The parameters are for atoms at rest. Velocities are for the γ ray of 73 keV. The splitting has the sign of eQVzz, for the ground level's tabulated quadrupole moment Q of +751 mb (Stone, IAEA, INDC(NDS)-0833, 2021). A site's number counts its element's sites in the structure's order.", "By Löwdin's projections in the DFT code, Ir1's d orbitals hold 8.15 electrons, and dxy + dx²−y² − (dxz + dyz)/2 − dz² is −0.17, with z along the axis of Vzz; Ir2's d orbitals hold 8.14 electrons, and dxy + dx²−y² − (dxz + dyz)/2 − dz² is −0.04, with z along the axis of Vzz. These counts move charge from anions to cations, so they compare only between sites with like neighbours, and to about 0.03 electron. A positive imbalance makes Vzz more positive, but uneven p orbitals, which aren't counted, often outweigh it.", "The isomer shift is against Ir metal, from the density at the nucleus by a straight line that is fitted to the measured shifts of 7 sites. So few sites make the known error itself unsure, and five of them are complex ions, which we calculated in salts of our own choice."]}, "run_times": {"this_property": ["r²SCAN single point with electric field gradients (10 atoms, 2,028 k-points): 2.9 min on 4 vCPUs (Intel Xeon).", "r²SCAN single point with electric field gradients on a coarser k-mesh as a check (10 atoms, 968 k-points): 63 s on 4 vCPUs (Intel Xeon).", "r²SCAN single point (10 atoms, 432 k-points): 88 s on 4 vCPUs (Intel Xeon).", "Together these used 22 vCPU-minutes."]}}